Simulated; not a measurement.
{"formula": "SrAgIn11", "space_group": "C2/m", "property": "orbital make-up of the electronic states", "method": {"name": "r²SCAN, with Löwdin's projections of the states", "program": "our DFT code", "known_error": "In our tests on 61 crystals, our DFT code and VASP agreed within 0.05 eV on a centre and 1 point on a share nine times in ten, but another choice of orbitals often changes a share by 10 to 60% of itself, and typically moves a centre by 0.1 eV, or by 0.3 for an early metal's d and 0.7 for a metal's p."}, "notes": ["Our DFT code projects the states on free atoms' orbitals, made orthogonal by Löwdin's method, and our own script averages over energy, so counts and shares are approximate.", "A shell's centre is the mean energy of the middle 80% of its filled states, over all its element's atoms, and its marks are the means around their 10% and 90% points. Its count includes its share of the bonds, so a formally empty shell has one too.", "Energies are from the Fermi level, and states are counted down to −12 eV, or −17 for In 5s and In 5p. A shell may have gaps between its marks, so its centre is a mean and needn't be a level. Weight in a distant band can pull a mark far out, and the centre too.", "Densities of states are of both spins, and are converged to about 5%, except beside narrow peaks and in dips. Those at the Fermi level are averaged over about 0.1 eV, so beside a steep edge they take in its tail.", "The rest of the states lies in shells that aren't named, such as most elements' outer s, or in no orbital, as between the atoms. Most metals' empty p shells aren't projected on, so their neighbours' counts and shares take in part of that weight.", "The empty d shell of Sr is projected on for the shares, and not for the counts.", "The d shell of Sr is wide enough to take in part of the neighbours' states, so its weight at the Fermi level can be too high.", "These states are calculated without spin–orbit coupling, which would split In 5p."], "structure": {"cell": {"a": 6.044, "b": 14.014, "c": 8.51, "beta": 104.51}, "sites": [["Sr", "2a", 0, 0, 0], ["Ag", "2d", 0, 0.5, 0.5], ["In", "2c", 0, 0, 0.5], ["In", "4e", 0.25, 0.25, 0], ["In", "8j", 0.1227, 0.3927, 0.2286], ["In", "8j", 0.2064, 0.1742, 0.3629]], "relaxed_in": "r²SCAN", "starting_structure": "a calculated one from the Alexandria database"}, "values": {"filled_shells": {"Ag 4d": {"electrons_per_atom": 9.8, "centre_eV": -5.41, "lower_mark_eV": -6.0, "upper_mark_eV": -4.2}, "In 5s": {"electrons_per_atom": 1.3, "centre_eV": -4.93, "lower_mark_eV": -8.6, "upper_mark_eV": -1.1}, "In 5p": {"electrons_per_atom": 1.9, "centre_eV": -3.41, "lower_mark_eV": -7.6, "upper_mark_eV": -0.6}}, "states_at_the_fermi_level_per_eV_per_atom": 0.37, "mean_states_per_eV_per_atom_in_ranges_from_the_fermi_level": {"−1.5 to 0 eV": 0.41, "−0.3 to 0 eV": 0.37, "0 to 0.3 eV": 0.4, "0 to 1.5 eV": 0.45}, "shares_at_the_fermi_level_percent": {"In 5p": 61, "In 5s": 25, "Sr 4d": 6, "Ag 4d": 1, "the rest": 6}, "states_at_the_fermi_level_per_eV_per_atom_of_its_element": {"Sr 4d": 0.3, "Ag 4d": 0.049, "In 5s": 0.11, "In 5p": 0.27}}, "ground_state": {"method": "r²SCAN", "program": "our DFT code", "energy_above_hull_meV_per_atom": 63, "magnetic_order": "none"}, "notes_on_the_results": {"notes": ["Within 1.5 eV of the Fermi level the density of states, per eV and atom and averaged over about 0.1 eV, is highest (0.51) at +1.40 eV. Within 1.5 eV of the Fermi level it is lowest (0.35) at −0.10 eV."]}, "run_times": {"this_property": ["Our DFT code, r²SCAN single point with density of states, 2 runs (13 atoms, 245 k-points, 1,152-point k-mesh for the density of states): 57 to 72 s each on 16 vCPUs (AMD EPYC).", "Of these, the runs added for the analysis of the shells (methods run: r²SCAN) used 15 vCPU-minutes.", "Of these, the runs added for the analysis of the Fermi level (methods run: r²SCAN) used 19 vCPU-minutes.", "A calculation may also rest on runs that weren't added for it."]}}